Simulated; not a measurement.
{"material": "amorphous Ta₆₀Si₂₀N₂₀", "nominal_atomic_percent": {"N": 20, "Si": 20, "Ta": 60}, "how_its_cells_were_made": "The learned potential PET-MAD-S 1.6 cooled 6 melts of about 100 atoms (starting temperature 4300 to 4400 K) at 94 to 98 K/ps, with its pressure corrected to DFT's, to 45% of their starting temperature, and then to 300 K in a few ps. VASP, in r²SCAN at one k-point, without spin, then relaxed each glass's atoms and volume at 0 K. Springs keep nitrogen atoms from pairing while a cell is hot, so a real melt might lose that nitrogen as gas. So fast a quench leaves more disorder than a real glass has, and the composition may really crystallise or unmix. A quench can leave far fewer Si–N bonds than a sputtered film has.", "cell": "Number 2 of 6. One cell's values scatter about the glass's.", "atoms_in_the_cell": {"N": 20, "Si": 20, "Ta": 60}, "structure": {"method": "A learned potential's quench, relaxed in r²SCAN by VASP.", "cubic_cell_side_angstrom": 11.463, "positions_angstrom": {"N": [[10.3, 9.0, 2.83], [8.27, 6.34, 0.22], [10.05, 7.13, 7.91], [9.43, 11.12, 8.06], [7.45, 3.05, 5.18], [1.03, 0.46, 10.72], [3.07, 0.35, 2.51], [9.47, 8.45, 5.31], [9.4, 2.89, 10.25], [9.78, 0.1, 10.8], [11.11, 10.44, 6.07], [0.48, 9.48, 8.49], [9.16, 8.56, 10.35], [9.96, 2.4, 5.66], [3.0, 10.27, 0.18], [2.1, 8.41, 10.18], [2.56, 5.71, 4.54], [3.9, 1.6, 5.47], [7.74, 0.56, 6.01], [11.38, 9.53, 0.58]], "Si": [[3.87, 9.87, 8.05], [11.31, 1.09, 2.98], [3.16, 8.87, 1.34], [6.86, 9.09, 6.7], [6.22, 9.49, 8.88], [0.31, 5.85, 9.78], [1.27, 3.37, 6.54], [6.41, 10.57, 11.21], [4.1, 6.29, 9.0], [6.06, 10.31, 4.08], [6.76, 1.97, 8.47], [3.57, 8.5, 6.05], [6.12, 2.22, 1.46], [3.75, 4.42, 10.58], [9.55, 4.81, 2.96], [4.84, 6.88, 0.61], [11.18, 3.56, 1.78], [5.41, 5.28, 3.9], [7.75, 6.16, 4.25], [8.89, 1.98, 1.87]], "Ta": [[1.39, 11.09, 1.32], [2.08, 7.71, 8.23], [1.31, 4.09, 11.38], [2.53, 1.92, 10.31], [5.72, 7.79, 4.85], [6.38, 5.44, 10.55], [8.99, 1.52, 7.36], [3.7, 6.86, 3.01], [7.02, 6.45, 1.89], [8.84, 1.19, 4.36], [10.98, 1.77, 11.37], [3.03, 9.74, 3.75], [9.51, 8.28, 1.02], [10.41, 7.02, 4.06], [0.01, 3.3, 4.33], [4.98, 0.4, 9.2], [2.08, 2.41, 2.09], [11.46, 10.16, 4.05], [5.67, 2.82, 10.57], [11.26, 5.57, 7.13], [6.06, 1.81, 6.0], [9.03, 10.41, 6.07], [3.83, 5.96, 6.22], [4.25, 8.87, 10.44], [5.75, 9.01, 1.81], [11.08, 3.17, 8.92], [2.16, 0.89, 4.44], [7.09, 8.07, 10.84], [11.3, 0.31, 8.92], [2.72, 1.32, 7.42], [4.49, 10.95, 5.9], [11.43, 1.03, 6.09], [11.42, 8.41, 10.34], [4.29, 0.37, 0.6], [10.99, 8.46, 6.75], [8.71, 4.11, 0.36], [2.19, 4.64, 8.55], [4.81, 1.04, 3.44], [8.54, 6.95, 6.54], [8.58, 10.39, 9.67], [10.79, 5.97, 0.78], [2.11, 10.46, 9.71], [8.0, 1.4, 10.92], [6.34, 6.88, 8.12], [3.31, 3.65, 4.67], [9.9, 10.96, 1.47], [0.79, 8.16, 2.05], [9.15, 4.28, 5.51], [1.51, 7.43, 5.0], [8.1, 4.03, 8.83], [2.35, 6.72, 11.39], [1.49, 5.27, 2.78], [6.48, 4.78, 6.13], [7.23, 3.6, 3.26], [9.23, 6.45, 9.65], [7.2, 11.44, 2.13], [8.3, 9.02, 3.57], [4.88, 3.84, 8.22], [4.41, 4.31, 1.61], [1.64, 10.24, 6.7]]}}, "density": {"method": "The volume that VASP's r²SCAN gave after the learned potential's quench.", "known_error": "Against 31 measured amorphous metals it was 3% high on average, and its root-mean-square error in a change was 9%.", "g_per_cm3": 12.9}, "resistivity": {"method": "Calculated by the Kubo–Greenwood formula, in r²SCAN without spin, by our plane-wave PAW DFT code, at 500 eV on a shifted 3×3×3 mesh. The formula's delta function is broadened to a half-width of 0.1 eV at 1/e of its height. The conductivity is averaged over the axes. The structure is VASP's relaxed one, with no thermal motion, so the temperature enters only by the Fermi function. Spin–orbit coupling, localisation beyond the cell, and a real sample's impurities, voids and surfaces are left out.", "known_error": "It narrowly missed our bar on 93 measured amorphous metals with under 40% of Mn, Fe and Co. It was about 10% low on average, and the root-mean-square error of the logarithm was 26% (32% among films), against 53% for one constant. By a split made afterwards, the 71 that are based on transition metals give 21% against 28%, with 83% of clearly different pairs in the right order, where our bar is 85%. All ten that measure over 300 µΩ cm came out at 0.4 to 0.7 of that. Only one of the 93 held nitrogen, and none was a boride or phosphide of an early transition metal.", "at_300_k_microohm_cm": 230.0, "at_other_broadenings_microohm_cm": {"0.05 eV": 234.0, "0.2 eV": 216.0, "0.4 eV": 198.0}, "notes_on_the_results": {"cautions": ["The ten checked alloys that were calculated at over 200 µΩ cm came out at 0.5 to 1.4 of their measured values, and mostly too low."]}}, "density_of_states": {"method": "Our sums over the same levels, in r²SCAN without spin, by our plane-wave PAW DFT code, each broadened by exp(−x²/s²) with s = 0.15 eV, and counting both spins.", "known_error": "It wasn't checked against measurements. A measured Sommerfeld coefficient is larger than the bare one, by the electrons' coupling to vibrations and spins.", "at_the_fermi_level_per_ev_and_atom": 0.44}, "run_times": ["r²SCAN ground state and Kubo–Greenwood sums in our DFT code (100 atoms): 177 s on 16 vCPUs (AMD EPYC)."]}